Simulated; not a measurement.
{"formula": "C14H15ClN4O", "space_group": "P-1", "property": "Bader charges", "method": {"name": "r²SCAN+rVV10, with Bader's analysis of the density", "program": "our DFT code", "known_error": "In our tests on over 100 crystals, our DFT code's and VASP's mean charges of an element differed by 0.01 e in the median, and by about 0.3 e at most, in perchlorates, where our DFT code's match a calculation with all the electrons."}, "notes": ["Sites are numbered by element in the order of the structure's list, and are given only where an element's atoms differ by 0.05 e or more.", "A Bader charge is not an oxidation state: in a salt it's usually smaller, and in an alloy it also counts how the atoms share the space.", "Our own script averages the atoms' charges, and gives any maximum of the density on a bond between two like atoms of a non-metal or metalloid to those atoms.", "The remaining notes are on the crystal's structure and ground state.", "In a crystal of molecules, the gap in r²SCAN+rVV10 was typically 35 to 45% narrower than by G₀W₀ in our tests."], "structure": {"cell": {"a": 7.901, "b": 7.913, "c": 11.172, "alpha": 91.69, "beta": 107, "gamma": 91.54}, "sites": [["C", "2i", 0.0338, 0.231, 0.3392], ["C", "2i", 0.0408, 0.6087, 0.6434], ["C", "2i", 0.0516, 0.9342, 0.6652], ["C", "2i", 0.1767, 0.8842, 0.0814], ["C", "2i", 0.1737, 0.7159, 0.1138], ["C", "2i", 0.217, 0.2229, 0.3567], ["C", "2i", 0.2192, 0.9487, 0.4074], ["C", "2i", 0.23, 0.9284, 0.9781], ["C", "2i", 0.2255, 0.592, 0.0423], ["C", "2i", 0.2829, 0.8049, 0.9062], ["C", "2i", 0.2804, 0.6368, 0.9397], ["C", "2i", 0.3085, 0.1206, 0.6844], ["C", "2i", 0.3377, 0.2537, 0.7893], ["C", "2i", 0.3464, 0.8508, 0.7959], ["H", "2i", 0.0387, 0.5036, 0.3465], ["H", "2i", 0.1356, 0.9817, 0.1361], ["H", "2i", 0.1317, 0.6824, 0.1944], ["H", "2i", 0.2112, 0.286, 0.8034], ["H", "2i", 0.2285, 0.0597, 0.9526], ["H", "2i", 0.2217, 0.1688, 0.5989], ["H", "2i", 0.2228, 0.4604, 0.0662], ["H", "2i", 0.2567, 0.7297, 0.4979], ["H", "2i", 0.3221, 0.5407, 0.8846], ["H", "2i", 0.3693, 0.7364, 0.7468], ["H", "2i", 0.3974, 0.3672, 0.7629], ["H", "2i", 0.4269, 0.2123, 0.877], ["H", "2i", 0.4345, 0.089, 0.6689], ["H", "2i", 0.4475, 0.8476, 0.5055], ["H", "2i", 0.4729, 0.922, 0.8295], ["O", "2i", 0.1762, 0.589, 0.6122], ["N", "2i", 0.0439, 0.93, 0.3742], ["N", "2i", 0.2282, 0.9611, 0.709], ["N", "2i", 0.3109, 0.0889, 0.3873], ["N", "2i", 0.317, 0.8205, 0.4604], ["Cl", "2i", 0.3409, 0.4047, 0.3461]], "relaxed_in": "r²SCAN+rVV10", "starting_structure": "a measured one from the Crystallography Open Database"}, "values": {"mean_charges_e": {"C": 0.36, "H": 0.11, "O": -1.2, "N": -1.29, "Cl": -0.21}, "charges_of_unlike_sites_e": {"C1": 0.0, "C2": 1.0, "C3": 1.15, "C4": -0.04, "C5": -0.04, "C6": 0.74, "C7": 1.68, "C8": -0.06, "C9": -0.04, "C10": -0.03, "C11": -0.05, "C12": 0.36, "C13": -0.02, "C14": 0.34, "H1": 0.06, "H2": 0.05, "H3": 0.05, "H4": 0.01, "H5": 0.05, "H6": 0.06, "H7": 0.05, "H8": 0.49, "H9": 0.06, "H10": 0.09, "H11": 0.03, "H12": 0.02, "H13": 0.04, "H14": 0.48, "H15": 0.05, "N1": -1.31, "N2": -1.25, "N3": -1.31, "N4": -1.3}, "mean_basin_volumes_Å3": {"C": 9.3, "H": 6.0, "O": 17.5, "N": 14.0, "Cl": 30.1}}, "ground_state": {"method": "r²SCAN+rVV10", "program": "our DFT code", "energy_above_hull_meV_per_atom": 226, "magnetic_order": "none"}, "notes_on_the_results": {"notes": ["The basins leave out 3% of the cell, where the density is under 0.001 electrons per bohr³."]}, "run_times": {"this_property": ["Our DFT code, r²SCAN+rVV10 single point with Bader charges (70 atoms, 72 k-points): 43 s on 16 vCPUs (AMD EPYC)."]}}